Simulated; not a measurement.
{"formula": "CeCu2Si2", "space_group": "I4/mmm", "property": "a calculation that gave no result", "of": "the elastic constants, and the bulk, shear and Young's moduli, in a hybrid", "method": {"name": "small strains in a hybrid, starting from the crystal as relaxed in r²SCAN0", "program": "dft", "in_general": "The crystal is strained slightly along each independent direction, in the hybrid that relaxed it and its own magnetic order. Each cell's atoms are relaxed on a coarse k-mesh, and r²SCAN's change of stress on a fine one corrects for that, except in a magnetic or correlated insulator, or where a strain nearly closes r²SCAN's gap. The moduli are Hill's means at 0 K. The DFT code relaxes the crystal and each strained cell's atoms, and gives the stresses. Our own scripts combine them and fit the constants."}, "notes": ["Its times may leave out other runs that it had begun."], "structure": {"cell": {"a": 4.101, "c": 9.891}, "sites": [["Ce", "2a", 0, 0, 0], ["Cu", "4d", 0, 0.5, 0.25], ["Si", "4e", 0, 0, 0.3786]], "relaxed_in": "r²SCAN0", "starting_structure": "a measured one from the Crystallography Open Database"}, "notes_on_the_results": {"notes": ["The electrons did not reach self-consistency."]}, "run_times": {"this_calculation": ["r²SCAN relaxation in a fixed cell for the elastic constants, with its SCF unconverged, 2 runs (10 atoms, 13×13×13 k-mesh, spin-polarised): 7.0 to 12 min each on 16 vCPUs.", "r²SCAN relaxation in a fixed cell for the elastic constants, 12 runs (10 atoms, 13×13×13 k-mesh, spin-polarised): from 6.8 min (3 steps) to 34 min (5 steps) on 16 vCPUs, summing to 3.8 h.", "r²SCAN0 relaxation in a fixed cell for the elastic constants, with its SCF unconverged, 3 runs (10 atoms, 64 k-points, spin-polarised): 54 s to 2.2 min each on 16 vCPUs, summing to 4.8 min.", "Together these used 68 vCPU-hours."]}}